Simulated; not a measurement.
{"formula": "InPu2Br6", "space_group": "P-31m", "property": "electric field gradients and quadrupole couplings", "method": {"name": "r²SCAN+U (U = 1 eV on Pu)", "program": "dft", "known_error": "In our tests on 74 crystals, none a known magnet or with a U, 83 quadrupole couplings lay typically 10% from the measured ones, but small ones can be far off, and in four salts with nearly degenerate d orbitals Fe's Mössbauer splittings were mostly 1.6 to 3 times too large."}, "notes": ["The gradients are for atoms at rest. Vzz is the tensor's principal value of largest size. A coupling is the size of eQVzz/h, for the isotope's tabulated quadrupole moment Q (Stone, IAEA, INDC(NDS)-0833, 2021).", "Spin–orbit coupling is left out, which can move the gradients at and beside In and Pu. In our tests it moved some heavy elements' by next to nothing, and Bi's in Bi₂Se₃ by over half.", "The remaining notes are on the crystal's structure and ground state.", "r²SCAN+U can choose the wrong magnetic order, or give one to a crystal that really has none."], "caution": "The crystal's structure or ground state is in some doubt; see the notes after the results.", "values": {"sites": {"In": {"Vzz_1e21_V_per_m2": -0.55, "asymmetry": 0.15, "isotope": "115In", "quadrupole_coupling_size_MHz": 10.3, "highest_NQR_line_MHz": 1.72}, "Pu": {"Vzz_1e21_V_per_m2": null}, "Br": {"Vzz_1e21_V_per_m2": -8.79, "asymmetry": 0.4, "isotope": "79Br", "quadrupole_coupling_size_MHz": 65.6, "highest_NQR_line_MHz": 33.7}}}, "structure": {"cell": {"a": 7.634, "c": 6.982}, "sites": [["In", "1a", 0, 0, 0], ["Pu", "2d", "1/3", "2/3", 0.5], ["Br", "6k", 0.3644, 0, 0.2595]], "relaxed_in": "r²SCAN+U (U = 1 eV on Pu)", "starting_structure": "a calculated one from the Alexandria database"}, "ground_state": {"method": "r²SCAN+U", "program": "dft", "energy_above_hull_meV_per_atom": 56, "magnetic_order": "ferromagnetic", "kind_of_order_is_decided_in_this_method": false}, "notes_on_the_results": {"notes": ["In 10²¹ V/m², Vzz comes out as +13.3 (asymmetry 0.39) at Pu. That isn't given as a value, since the f shell may be partly filled, and this calculation can't be relied on for which of its orbitals are filled.", "By Löwdin's projections, Br's p orbital along the axis of Vzz holds 1.84 electrons, and the two across it 1.75 each on average. These counts move charge from anions to cations, so they compare only between sites with like neighbours, and to about 0.03 electron. In our tests an imbalance of under 0.2 electron followed the gradient poorly.", "The gradients are those of the magnetic state, whose order, uneven filling of the orbitals or slight distortion can give a site a gradient or an asymmetry that the structure's symmetry forbids. Where it makes a site's atoms differ, the largest is given. Vzz runs from −8.79 to −8.22 at Br. An NQR line leaves out the hyperfine field of that order, which would split it.", "The remaining notes are on the crystal's structure and ground state.", "The ground state's moments on plutonium are the spins alone, without the orbital moments that spin–orbit coupling brings. The real moments on plutonium, and their order, may be quite different, or they may vanish.", "The magnetic order is undecided, since the lowest states are too close to rank with confidence.", "An order of the f orbitals strains the crystal by up to 1.6% and shifts atoms by up to 0.05 Å, which is averaged out in the structure that is given.", "The electrons with a U may settle in several states, and this is the lowest that a search found in this cell. An order of f orbitals can distort a crystal far more here than it really does."]}, "run_times": {"this_property": ["r²SCAN+U single point with electric field gradients (9 atoms, 120 k-points, spin-polarised): 50 s on 16 vCPUs (Intel Xeon).", "r²SCAN+U single point (9 atoms, 120 k-points, spin-polarised): 58 s on 16 vCPUs (Intel Xeon).", "Together these used 29 vCPU-minutes."]}}